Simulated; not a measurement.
{"formula": "PtV5Te12", "space_group": "Cm", "property": "band gap", "method": {"name": "HSE06, without phonons or spin–orbit coupling", "program": "dft", "known_error": "In our tests HSE06 left no gap in two magnets that are measured to have one of about 1 eV or more."}, "notes": ["The calculation keeps the crystal's symmetry, so it could miss a gap that needs orbitals or charges to order, or atoms to pair.", "The remaining notes are on the crystal's structure and ground state.", "r²SCAN+rVV10 can give a metal moments that are too large, or that the real one lacks, and can choose the wrong order."], "caution": "Some of these results are doubtful; see the notes after them.", "structure": {"cell": {"a": 6.502, "b": 11.151, "c": 13.225, "beta": 99.38}, "sites": [["Pt", "2a", 0, 0, 0], ["V", "2a", 0.4471, 0, 0.5011], ["V", "4b", 0.443, 0.1422, 0.9984], ["V", "4b", 0.4989, 0.3321, 0.4964], ["Te", "2a", 0.1015, 0, 0.3647], ["Te", "2a", 0.2454, 0, 0.8547], ["Te", "2a", 0.7018, 0, 0.1239], ["Te", "2a", 0.8408, 0, 0.6133], ["Te", "4b", 0.1123, 0.339, 0.3751], ["Te", "4b", 0.1672, 0.1801, 0.1228], ["Te", "4b", 0.2642, 0.3332, 0.8864], ["Te", "4b", 0.3612, 0.1715, 0.6291]], "relaxed_in": "r²SCAN+rVV10", "starting_structure": "a calculated one from the Alexandria database"}, "values": {"band_gap_eV": 0.0}, "ground_state": {"method": "r²SCAN+rVV10", "program": "dft", "energy_above_hull_meV_per_atom": 107, "band_gap_eV": 0.0, "band_gap_with_spin_orbit_eV": 0.0, "magnetic_order": "ferromagnetic", "kind_of_order_is_decided_in_this_method": false}, "notes_on_the_results": {"notes": ["Neither spin has a gap at the Fermi level in HSE06.", "HSE06's state is the lower of two that were found with the d or f orbitals filled differently, by 1 meV per atom.", "The remaining notes are on the crystal's structure and ground state.", "The crystal's relaxation began in space group C2/m with 18 atoms in the primitive cell, and didn't keep that symmetry.", "The magnetic order is undecided, since the lowest states are too close to rank with confidence."]}, "run_times": {"this_property": ["HSE06 single point with band energies, 2 runs (18 atoms, 32 k-points, bands at 8 k-points, spin-polarised): 3.0 to 3.5 min each on 32 vCPUs (Intel Xeon).", "PBEsol+U single point, 7 runs (18 atoms, 9 k-points, spin-polarised): 17 to 85 s each on 4 vCPUs (Intel Xeon), summing to 6.1 min.", "PBEsol+U search for the lowest filling of the orbitals (18 atoms, 9 k-points, spin-polarised, light settings): 19 min on 4 vCPUs (Intel Xeon).", "Together these used 5.1 vCPU-hours."]}}